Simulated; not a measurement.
{"formula": "KMnH2BP2O9", "space_group": "P2_1/c", "property": "orbital make-up of the electronic states", "method": {"name": "r²SCAN+U (U = 1.7 eV on Mn), with Löwdin's projections of the states", "program": "our DFT code", "known_error": "In our tests on eleven compounds of Cr to Ni, VASP's U, which acts on other orbitals than our DFT code's, gave the d states 1 to 9 points more of the valence edge, in one made the lowest empty state another band's, and moved the d states' centre up by up to 0.4 eV and the anion's p down by up to 0.6 in the five where those were compared, while another choice of orbitals often changes a share by 10 to 60% of itself."}, "notes": ["Our DFT code projects the states on free atoms' orbitals, made orthogonal by Löwdin's method, and our own script averages over energy, so counts and shares are approximate.", "A shell's centre is the mean energy of the middle 80% of its filled states, over all its element's atoms, and its marks are the means around their 10% and 90% points. Its count includes its share of the bonds, so a formally empty shell has one too.", "Energies are from the valence-band top, and states are counted down to −12 eV, or −17 for K 3p. A shell may have gaps between its marks, so its centre is a mean and needn't be a level. Weight in a distant band can pull a mark far out, and the centre too.", "The U lowers the filled states of the shell that it acts on and raises the empty ones, so these figures depend on its size.", "The shares of the highest filled and the lowest empty state are means over any states that are degenerate with them. Those within 0.3 eV can differ, since a flatter band nearby can outweigh that state.", "The remaining notes are on the crystal's structure and ground state.", "In our tests on oxides of divalent Mn or Ni, the gap in r²SCAN with a U was mostly too narrow, by up to 1.8 eV.", "r²SCAN+U can choose the wrong magnetic order, or give one to a crystal that really has none."], "caution": "Some of these results are doubtful; see the notes after them.", "structure": {"cell": {"a": 6.66, "b": 12.081, "c": 9.802, "beta": 109.12}, "sites": [["K", "4e", 0.1561, 0.1693, 0.1227], ["Mn", "4e", 0.3928, 0.0848, 0.5919], ["H", "4e", 0.227, 0.675, 0.7165], ["H", "4e", 0.3656, 0.6238, 0.2045], ["B", "4e", 0.2724, 0.5341, 0.3464], ["P", "4e", 0.0663, 0.5723, 0.8326], ["P", "4e", 0.5015, 0.6651, 0.566], ["O", "4e", 0.0435, 0.5287, 0.2635], ["O", "4e", 0.0701, 0.1145, 0.5829], ["O", "4e", 0.0835, 0.6687, 0.7281], ["O", "4e", 0.2908, 0.5344, 0.9181], ["O", "4e", 0.2891, 0.6245, 0.4511], ["O", "4e", 0.3326, 0.0714, 0.9224], ["O", "4e", 0.402, 0.5536, 0.2536], ["O", "4e", 0.4136, 0.2323, 0.4819], ["O", "4e", 0.4615, 0.6813, 0.7093]], "relaxed_in": "r²SCAN+U (U = 1.7 eV on Mn)", "starting_structure": "a calculated one from the Materials Project"}, "values": {"filled_shells": {"K 3p": {"electrons_per_atom": 6.0, "centre_eV": -12.16, "lower_mark_eV": -12.2, "upper_mark_eV": -12.1}, "Mn 3d": {"electrons_per_atom": 5.2, "centre_eV": -1.84, "lower_mark_eV": -4.7, "upper_mark_eV": -0.2}, "H 1s": {"electrons_per_atom": 0.4, "centre_eV": -8.24, "lower_mark_eV": -10.1, "upper_mark_eV": -4.8}, "B 2p": {"electrons_per_atom": 1.1, "centre_eV": -7.71, "lower_mark_eV": -10.1, "upper_mark_eV": -4.7}, "P 3p": {"electrons_per_atom": 1.1, "centre_eV": -6.54, "lower_mark_eV": -9.4, "upper_mark_eV": -3.5}, "O 2p": {"electrons_per_atom": 5.0, "centre_eV": -4.27, "lower_mark_eV": -8.5, "upper_mark_eV": -1.9}}, "shares_within_0.3_eV_of_the_valence_band_top_percent": {"Mn 3d": 60, "O 2p": 35, "P 3p": 1, "the rest": 4}, "shares_within_0.3_eV_of_the_conduction_band_bottom_percent": {"H 1s": 8, "O 2p": 3, "Mn 3d": 2, "P 3p": 1, "the rest": 86}, "shares_of_the_highest_filled_state_percent": {"Mn 3d": 56, "O 2p": 39, "P 3p": 1, "the rest": 3}, "shares_of_the_lowest_empty_state_percent": {"H 1s": 7, "O 2p": 2, "Mn 3d": 1, "P 3p": 1, "the rest": 89}}, "ground_state": {"method": "r²SCAN+U", "program": "our DFT code", "energy_above_hull_meV_per_atom": 0, "magnetic_order": "antiferromagnetic"}, "notes_on_the_results": {"notes": ["What a shell has below the lowest energy that is counted, as in the 2s bands of N, O and F, is left out, so its count can be short. That limit may run through a band here, so the marks and centres of H 1s and B 2p may depend on it.", "The highest energy at which K 3p holds most of the states is −12.11 eV, and the next band begins 0.70 eV above that.", "The rest of the states lies in shells that aren't named, such as most elements' outer s, or in no orbital, as between the atoms. At the conduction-band bottom it is so large that the named shells are a poor description. Most metals' empty p shells aren't projected on, so their neighbours' counts and shares take in part of that weight."]}, "run_times": {"this_property": ["Our DFT code, r²SCAN+U single point with density of states (128 atoms, 3×3×3 k-mesh, 150-point k-mesh for the density of states, spin-polarised): 18 min on 16 vCPUs (AMD EPYC)."]}}